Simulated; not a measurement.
{"formula": "Ba3Nb2O8", "space_group": "R-3m", "property": "orbital make-up of the electronic states", "method": {"name": "r²SCAN, with Löwdin's projections of the states", "program": "our DFT code", "known_error": "In our tests on 61 crystals, our DFT code and VASP agreed within 0.05 eV on a centre and 1 point on a share nine times in ten, but another choice of orbitals often changes a share by 10 to 60% of itself, and typically moves a centre by 0.1 eV, or by 0.3 for an early metal's d and 0.7 for a metal's p."}, "notes": ["Our DFT code projects the states on free atoms' orbitals, made orthogonal by Löwdin's method, and our own script averages over energy, so counts and shares are approximate.", "A shell's centre is the mean energy of the middle 80% of its filled states, over all its element's atoms, and its marks are the means around their 10% and 90% points. Its count includes its share of the bonds, so a formally empty shell has one too.", "What a shell has below the lowest energy that is counted, as in the 2s bands of N, O and F, is left out, so its count can be short.", "Energies are from the valence-band top, and states are counted down to −12 eV, or −17 for Ba 5p. A shell may have gaps between its marks, so its centre is a mean and needn't be a level. Weight in a distant band can pull a mark far out, and the centre too.", "The shares of the highest filled and the lowest empty state are means over any states that are degenerate with them. Those within 0.3 eV can differ, since a flatter band nearby can outweigh that state.", "The rest of the states lies in shells that aren't named, such as most elements' outer s, or in no orbital, as between the atoms. At the lowest empty state it is so large that the named shells are a poor description. Most metals' empty p shells aren't projected on, so their neighbours' counts and shares take in part of that weight.", "The empty d shell of Ba is projected on for the shares, and not for the counts.", "The d shell of Ba is wide enough to take in part of the neighbours' states, so its weight in the filled states can be too high.", "These states are calculated without spin–orbit coupling, which would split Ba 5p.", "The remaining notes are on the crystal's structure and ground state.", "In a wide-gap oxide of Ti, V, Nb, Ta, Mo or W, the gap in r²SCAN is typically 0 to 15% below the measured edge of absorption, by our tests."], "structure": {"cell": {"a": 6.062, "c": 21.362}, "sites": [["Ba", "3a", 0, 0, 0], ["Ba", "6c", 0, 0, 0.1993], ["Nb", "6c", 0, 0, 0.4056], ["O", "6c", 0, 0, 0.3196], ["O", "18h", 0.1663, 0.8337, 0.5655]], "relaxed_in": "r²SCAN", "starting_structure": "a measured one from the Crystallography Open Database"}, "values": {"filled_shells": {"Ba 5p": {"electrons_per_atom": 6.0, "centre_eV": -10.04, "lower_mark_eV": -10.4, "upper_mark_eV": -9.3}, "Nb 4d": {"electrons_per_atom": 2.8, "centre_eV": -2.4, "lower_mark_eV": -2.9, "upper_mark_eV": -1.9}, "O 2p": {"electrons_per_atom": 5.0, "centre_eV": -1.27, "lower_mark_eV": -2.7, "upper_mark_eV": -0.2}}, "shares_within_0.3_eV_of_the_valence_band_top_percent": {"O 2p": 96, "Ba 5d": 1, "the rest": 3}, "shares_within_0.3_eV_of_the_conduction_band_bottom_percent": {"Nb 4d": 45, "Ba 5d": 28, "O 2p": 15, "the rest": 13}, "shares_of_the_highest_filled_state_percent": {"O 2p": 95, "the rest": 5}, "shares_of_the_lowest_empty_state_percent": {"Ba 5d": 18, "O 2p": 2, "the rest": 80}}, "ground_state": {"method": "r²SCAN", "program": "our DFT code", "energy_above_hull_meV_per_atom": 24, "magnetic_order": "none"}, "notes_on_the_results": {"notes": ["The highest energy at which Ba 5p holds most of the states is −9.79 eV, and the next band begins 6.70 eV above that."]}, "run_times": {"this_property": ["Our DFT code, r²SCAN single point with density of states, 2 runs (13 atoms, 5×5×5 k-mesh, 11×11×11 k-mesh for the density of states): 14 to 19 s each on 16 vCPUs (Intel Xeon).", "Of these, the runs added for the analysis of the shells used 3.7 vCPU-minutes.", "Of these, the runs added for the analysis of the band edges used 5.1 vCPU-minutes."]}}